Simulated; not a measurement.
{"title": "Diffusion of Ge through W₂C, by W vacancies", "series": ["Ge in conducting carbides, on a metal's site", "Guests in W₂C, on the W site"], "method": "Plane-wave PAW DFT in our DFT code, in a neutral periodic cell of the ideal crystal, of fixed size, at 0 K, with no zero-point energy or spin–orbit coupling. The learned potential PET-OMat-S 1.0 proposed starting structures, and gives none of the values. r²SCAN relaxed them with quicker settings: a 2×2×2 k-mesh, a smearing of 0.2 eV, coarser grids, larger cores for a host's late metals, and plane waves that fade out around 390 eV. r²SCAN's energies are single points at those structures, on a 6×6×6 mesh (interpolated from a coarser one) with that cutoff at 390 eV and a search for lower electronic and magnetic states, and are extrapolated from a smearing of 0.1 eV to none. PBEsol, RPBE and optB86b-vdW gave single points on the coarse mesh, with spin only where r²SCAN has moments and with those structures stretched to each one's own lattice, and take r²SCAN's correction for the mesh.", "search": "The potential found 31 forms and tried 124 paths between them. r²SCAN then made 18 relaxations, screened the saddles that could matter by single points, and made 8 climbing-image elastic bands, from bent starts. No saddle's vibrations were calculated. The search allows one vacancy, within 5.3 Å of the guest, and at most one host atom on a wrong site, so it leaves out clusters of vacancies. This is diffusion through the perfect lattice, while in a real film grain boundaries are often much faster.", "definitions": "The migration barrier is the highest saddle of the lowest path found on which the guest can travel without end, over the defect's lowest form. The pair has to travel as a whole, so the vacancy must also get round the guest, or leave it and come back. A binding energy is positive where the two attract. The activation energies are the highest saddle over the lone guest on its site, with and without the cost of making the vacancy, and hold at low temperature while few guests are paired. But where a vacancy costs less than the binding energy, most guests on these sites are paired in equilibrium, so the one with equilibrium vacancies counts from the pair, and equals the migration barrier. Clusters aren't allowed for. A guest that prefers another sort of site has to pay that difference too. A removed host atom goes to a reservoir at either of two limits. Each is where the host meets that pure element (body-centred cubic W; diamond) or, if that comes first, where the other element's vacancies cost nothing. Each method has its own limits, which are named as in r²SCAN. These are outer bounds, which ignore antisites, the host's other compounds and any that the guest would form. A relaxation volume is by how much the defect would swell the crystal at a fixed shape (which the bulk modulus also assumes), and directions are on the conventional cell's three axes.", "known_errors": "Against measurements, the main method's activation energies with equilibrium vacancies, taken at a pure element's chemical potential or midway between the two and not at these records' narrower limits, were 51% off on average (2.25 eV, and at worst 101% too high, for Mo in MoSi₂) for 10 cases in TiC, ZrC, NbC, NiAl, MoSi₂, TiSi₂, CoSi₂ and TiN, and 9 were too high. That misses our mark for the values. The other functionals erred alike. The cell's size and the search's limits explain a part. The rest, which wasn't tested, is probably that real samples are off stoichiometry, and diffuse by clusters of defects or along boundaries. So diffusion in a real film may be many decades faster. The barrier wasn't checked apart from the other terms. In tests, a final mesh 1.6 times as dense moved 9 barriers by 0.01 eV on average (0.4% of their size, and 0.03 eV at most), and 21 vacancies' formation energies by 0.03 eV on average (1.4% of their size, and 0.13 eV at most). Cells of twice the size moved 14 barriers by 0.09 eV on average (3.0% of their size, and 0.39 eV at most), and 12 vacancies' formation energies by 0.07 eV on average (2.3% of their size, and 0.29 eV at most). VASP in our DFT code's place moved 7 barriers by 0.01 eV on average (0.3% of their size, and 0.02 eV at most), and 4 vacancies' formation energies by 0.01 eV on average (0.3% of their size, and 0.02 eV at most). The search can miss a lower path or form. Of 53 routes that a test searched again, twice as hard and with other potentials, 4 ended with a saddle or a resting form over 0.1 eV lower, and 2 with one that much higher, by up to 23% of the barrier. Binding energies are less sure in proportion. The denser mesh moved 7 of them by 0.03 eV on average (9% of their size, and 0.06 eV at most), and the larger cells moved 10 by 0.04 eV (10%, and 0.14 eV at most).", "host": {"name": "W₂C", "structure": "ε-Fe₂N type, a hexagonal metal with half its octahedral holes filled", "space_group": "P-31m (162)", "r²SCAN lattice constants, Å": [5.226, 5.226, 4.745], "r²SCAN bulk modulus, GPa": 352, "supercell": "108 sites, at least 11.48 Å from their images", "formation energy, eV per atom": {"r²SCAN": -0.03, "PBEsol": -0.08, "RPBE": -0.05, "optB86b-vdW": -0.07}, "r²SCAN mean Bader charges, e": {"W": 0.89, "C": -1.78}, "r²SCAN chemical potentials, in eV from the pure elements'": {"W-rich": {"W": 0.0, "C": -0.08}, "C-rich": {"W": -0.04, "C": 0.0}}}, "values": {"migration barrier, eV": {"r²SCAN": 3.31, "PBEsol": 3.16, "RPBE": 3.12, "optB86b-vdW": 3.14}, "vacancy's formation energy, eV": {"against pure W": {"r²SCAN": 1.42, "PBEsol": 1.89, "RPBE": 1.39, "optB86b-vdW": 1.73}, "W-rich": {"r²SCAN": 1.42, "PBEsol": 1.87, "RPBE": 1.37, "optB86b-vdW": 1.7}, "C-rich": {"r²SCAN": 1.38, "PBEsol": 1.76, "RPBE": 1.31, "optB86b-vdW": 1.63}}, "activation energy with equilibrium vacancies, eV": {"W-rich": {"r²SCAN": 3.31, "PBEsol": 3.74, "RPBE": 3.16, "optB86b-vdW": 3.51}, "C-rich": {"r²SCAN": 3.31, "PBEsol": 3.64, "RPBE": 3.12, "optB86b-vdW": 3.43}}, "binding energy of the lowest pair, eV": {"r²SCAN": 1.53, "PBEsol": 1.29, "RPBE": 1.33, "optB86b-vdW": 1.33}, "activation energy at a fixed concentration of vacancies, eV": {"r²SCAN": 1.78, "PBEsol": 1.87, "RPBE": 1.79, "optB86b-vdW": 1.81}, "r²SCAN binding energy of a pair 5.17 Å apart, partly with the quicker settings, eV": -0.05, "the path's highest hop that moves the guest": {"in which": "an atom of W moves 2.8 Å and the guest moves 1.36 Å", "its top over the lowest pair, eV": {"r²SCAN": 2.86, "PBEsol": 3.02, "RPBE": 2.83, "optB86b-vdW": 2.88}}, "directions": "That barrier is for travel along [0 0 1] or any equivalent. A vacancy that goes further than 5.3 Å from the guest wasn't tried, and might open more directions at that barrier.", "migration barrier in all three dimensions (an upper bound), eV": {"r²SCAN": 3.77, "PBEsol": 3.68, "RPBE": 3.58, "optB86b-vdW": 3.6}, "agreement": "r²SCAN, PBEsol, RPBE and optB86b-vdW put the migration barrier from 3.12 to 3.31 eV, a spread of 6% of r²SCAN's value."}, "rates": {"about": "Each is log₁₀ of a rate in s⁻¹, as ν exp(−E/kT) with that functional's energy. ν is 3.9 THz, the frequency in a sine-shaped well of the limiting hop's r²SCAN height, length and mass. That leaves out the entropy and the number of equivalent hops, which can add two or more decades, and an error of 0.1 eV is 0.75 decades at 400 °C.", "one pair's passages over the highest saddle": {"100 °C": {"r²SCAN": -32.1, "PBEsol": -30.1, "RPBE": -29.6, "optB86b-vdW": -29.8}, "400 °C": {"r²SCAN": -12.2, "PBEsol": -11.1, "RPBE": -10.8, "optB86b-vdW": -10.9}, "800 °C": {"r²SCAN": -3.0, "PBEsol": -2.2, "RPBE": -2.1, "optB86b-vdW": -2.2}}}, "the lowest form, in r²SCAN": {"form": "The guest lies off the sites, 1.53 Å from the nearest. Empty sites: W (1.5 Å from the guest), W (1.5 Å from the guest).", "guest's nearest atoms' distances, Å": {"C": [1.99], "W": [2.5, 2.5]}, "guest's Bader charge, e": 0.33, "guest's Bader volume, Å³": 15.1, "guest's moment, μB": 0.0, "relaxation volume, Å³": -1.8, "atoms around the guest (x y z from it, Å)": "C -1.72 -1.00 0.00; W 0.11 2.15 1.27; W 1.91 -0.98 -1.27; C 0.90 0.52 -2.39; C 0.90 0.52 2.39; W -2.58 0.54 1.11; W -0.82 -2.50 -1.11; W 1.79 2.00 -1.19; W 2.62 0.55 1.19; C -1.69 1.99 -2.31; C 0.88 -2.46 2.31"}, "the highest saddle, in r²SCAN": {"on a hop in which": "an atom of W moves 1.77 Å", "that atom's nearest atoms' distances, Å": {"C": [2.06, 2.11, 2.55], "Ge": [2.51]}, "guest's nearest atoms' distances, Å": {"C": [2.14, 2.22, 2.4], "W": [2.51, 2.58, 2.76, 2.78]}, "guest's Bader charge, e": 0.33, "guest's Bader volume, Å³": 12.5, "guest's moment, μB": 0.0, "relaxation volume, Å³": -1.9, "atoms around the guest (x y z from it, Å)": "C 1.55 -0.28 -1.44; C -1.10 1.21 -1.50; C -1.08 -1.91 0.96; W -2.02 -1.28 -0.76; W 0.71 1.28 2.12; W 2.44 1.26 -0.26; W -0.22 2.76 -0.25; W -1.96 -0.33 2.01; W 0.69 -1.81 2.10; W 0.69 1.28 -2.60; W 2.49 -1.79 -0.26; W 0.60 -1.73 -2.59; W -2.87 1.35 -0.39; C 1.56 2.77 0.91; W -0.13 -3.40 -0.16"}, "path": {"about": "Energies here are r²SCAN's with the quicker settings, over form A, which is the lowest with the final ones. These hops can be repeated without end, and each round advances the guest by 4.75 Å along [0 0 1] on average.", "forms": {"A": {"energy, eV": 0.0, "form": "The guest lies off the sites, 1.53 Å from the nearest. Empty sites: W (1.5 Å from the guest), W (1.5 Å from the guest)."}, "B": {"energy, eV": 1.37, "form": "The guest is on a site of W, 0.3 Å from its centre. Empty site: W (2.7 Å from the guest)."}, "C": {"energy, eV": 2.7, "form": "The guest is on a site of W, 0.61 Å from its centre. Empty or shared sites: W (3.5 Å from the guest), W (3.5 Å from the guest). An atom of W (2.5 Å from the guest) lies off the sites, 2.1 Å from an atom of C."}, "D": {"energy, eV": 1.52, "form": "The guest is on a site of W, 0.4 Å from its centre. Empty site: W (3.1 Å from the guest)."}, "E": {"energy, eV": 1.38, "form": "The guest lies off the sites, 1.54 Å from the nearest. Empty sites: W (1.5 Å from the guest), W (1.5 Å from the guest)."}}, "hops": [{"from": "A", "to": "B", "in which": "an atom of W moves 2.8 Å and the guest moves 1.36 Å", "top, eV": 2.87}, {"from": "B", "to": "C", "in which": "an atom of W moves 1.75 Å", "top, eV": 3.05}, {"from": "C", "to": "D", "in which": "an atom of W moves 1.77 Å", "top, eV": 3.32}, {"from": "D", "to": "E", "in which": "the guest moves 1.81 Å", "top, eV": 1.7}, {"from": "E", "to": "D", "in which": "the guest moves 1.81 Å", "top, eV": 1.7}, {"from": "D", "to": "C", "in which": "an atom of W moves 1.77 Å", "top, eV": 3.32}, {"from": "C", "to": "B", "in which": "an atom of W moves 1.75 Å", "top, eV": 3.05}, {"from": "B", "to": "A", "in which": "an atom of W moves 2.8 Å and the guest moves 1.36 Å", "top, eV": 2.87}]}, "run_times": ["r²SCAN relaxation of the perfect supercell, in our DFT code (108 atoms): 67 s on 16 vCPUs (AMD EPYC).", "r²SCAN single points at the full cutoff, on the fine mesh with a search for lower electronic states, and on the coarse mesh, in our DFT code, 2 runs (107 to 108 atoms): 390 to 398 s each on 32 vCPUs (AMD EPYC, Intel Xeon).", "single points in PBEsol, RPBE, optB86b-vdW, in our DFT code, 2 runs (107 to 108 atoms): 149 to 164 s each on 8 vCPUs (AMD EPYC).", "relaxations of a reference crystal or molecule in each functional, in our DFT code, 8 runs (1 to 9 atoms): 4 to 70 s each on 8 vCPUs (AMD EPYC).", "a search for forms and paths with the learned potential PET-OMat-S 1.0, which only proposes structures (107 atoms): 1,154 s on 8 vCPUs (AMD EPYC).", "a stretch of the search for the lowest path, which is many r²SCAN relaxations and elastic bands, in our DFT code (107 atoms): 188 s on one H100.", "r²SCAN single points at the full cutoff, on the fine mesh with a search for lower electronic states, and on the coarse mesh, in our DFT code, 6 runs (107 to 108 atoms): 27 to 51 s each on one H100.", "single points in PBEsol, RPBE, optB86b-vdW, in our DFT code, 2 runs (107 to 108 atoms): 11 to 42 s each on one H100.", "a search for single sites' forms with the learned potential PET-OMat-S 1.0, which only proposes structures, 2 runs (107 to 108 atoms): 87 to 412 s each on 4 vCPUs (AMD EPYC).", "r²SCAN relaxations of one site, in our DFT code, 2 runs (107 to 108 atoms): 125 to 577 s each on 8 vCPUs (AMD EPYC, AMD EPYC 9755)."]}